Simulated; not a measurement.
{"formula": "Zn2Mn9O13", "space_group": "P-1", "property": "Bader charges", "method": {"name": "r²SCAN+U (U = 1.7 eV on Mn), with Bader's analysis of the density", "program": "our DFT code", "known_error": "In our tests on over 100 crystals, our DFT code's and VASP's mean charges of an element differed by 0.01 e in the median, and by about 0.3 e at most, in perchlorates, where our DFT code's match a calculation with all the electrons."}, "notes": ["Sites are numbered by element in the order of the structure's list, and are given only where an element's atoms differ by 0.05 e or more.", "A Bader charge is not an oxidation state: in a salt it's usually smaller, and in an alloy it also counts how the atoms share the space.", "Our own script averages the atoms' charges, and gives any maximum of the density on a bond between two like atoms of a non-metal or metalloid to those atoms.", "The remaining notes are on the crystal's structure and ground state.", "In our tests on oxides, the gap in r²SCAN with a U missed measured ones by 0.5 eV on average, and was about as often too wide as too narrow.", "r²SCAN+U can choose the wrong magnetic order, or give one to a crystal that really has none."], "caution": "The crystal's structure or ground state is in some doubt; see the notes after the results.", "structure": {"cell": {"a": 3.209, "b": 4.966, "c": 17.709, "alpha": 97.74, "beta": 94.74, "gamma": 93.18}, "sites": [["Zn", "2i", -0.1973, 0.5216, 0.2735], ["Mn", "1a", 0, 0, 0], ["Mn", "2i", 0.2013, 0.302, 0.5391], ["Mn", "2i", 0.3578, 0.5281, 0.9148], ["Mn", "2i", 0.2592, -0.0169, 0.1829], ["Mn", "2i", 0.324, 0.0856, 0.3677], ["O", "1f", 0.5, 0, 0.5], ["O", "2i", 0.2008, 0.1837, 0.6381], ["O", "2i", 0.2658, 0.279, 0.8164], ["O", "2i", 0.094, 0.2187, 0.1003], ["O", "2i", 0.1847, 0.4271, 0.4403], ["O", "2i", 0.3886, 0.7374, 0.0241], ["O", "2i", 0.2822, 0.2884, 0.2741]], "relaxed_in": "r²SCAN+U (U = 1.7 eV on Mn)", "starting_structure": "a calculated one from the Materials Project"}, "values": {"mean_charges_e": {"Zn": 1.29, "Mn": 1.62, "O": -1.32}, "charges_of_unlike_sites_e": {"Mn1": 1.77, "Mn2": 1.79, "Mn3": 1.66, "Mn4": 1.46, "Mn5": 1.49, "O1": -1.34, "O2": -1.32, "O3": -1.35, "O4": -1.33, "O5": -1.27, "O6": -1.28, "O7": -1.34}, "mean_basin_volumes_Å3": {"Zn": 10.7, "Mn": 9.9, "O": 12.9}}, "ground_state": {"method": "r²SCAN+U", "program": "our DFT code", "energy_above_hull_meV_per_atom": 35, "magnetic_order": "antiferromagnetic"}, "notes_on_the_results": {"notes": ["The remaining notes are on the crystal's structure and ground state.", "The crystal's relaxation moved far from the starting structure."]}, "run_times": {"this_property": ["Our DFT code, r²SCAN+U single point with Bader charges (48 atoms, 72 k-points, spin-polarised): 3.4 min on 16 vCPUs (AMD EPYC)."]}}